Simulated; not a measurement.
{"series": "The resistivity of foreign atoms on the Pd site of Pd", "what_changes": "the foreign element", "about": "These values are gathered from the members' own records, and the series may have further members that aren't given here. A pair of members is compared in the methods that have both. The methods disagree on it if two put it in opposite orders, each by more than any stated margin, and it's otherwise too close to tell if one is within that margin. Signs are counted likewise. A percentage is null where the mean size is within the margin. Agreement between methods doesn't show that they're right.", "quantities": [{"quantity": "the added resistivity in the dilute limit, in µΩ·cm per at.%, as a mean over directions", "methods_and_checks": ["The cold residual resistivity of a lone relaxed defect, by plane-wave PAW DFT, with no spin–orbit coupling. This method passed its lab check on elemental metals. The main method differed from the measured residual resistivities of 67 solutes and vacancies, in 12 elemental metals, by 30% on average, where our limit for passing is 35%. The 6 vacancies were off by a factor of 1.6 on average (5 too high), and the 12 solutes in cobalt by a factor of 1.6 on average (11 too low). The worst was a magnetic solute, too low by a factor of 4.9 in r²SCAN, but within a quarter in three other functionals. The main method differed from 6 less certain values, among them Ru's only two, by a factor of 2.3 on average. We found no measurement for Rh, Ir or a compound."], "members": [{"member": "H bound to a vacancy on the Pd site"}, {"member": "C bound to a vacancy on the Pd site"}, {"member": "N bound to a vacancy on the Pd site"}, {"member": "O bound to a vacancy on the Pd site"}, {"member": "F"}, {"member": "Mg"}, {"member": "Al"}, {"member": "Si"}, {"member": "P"}, {"member": "S bound to a vacancy on the Pd site"}, {"member": "Cl"}, {"member": "Ar"}, {"member": "Ti"}, {"member": "V"}, {"member": "Cr"}, {"member": "Mn"}, {"member": "Fe"}, {"member": "Co"}, {"member": "Ni"}, {"member": "Cu"}, {"member": "Zn"}, {"member": "Ga"}, {"member": "Ge"}, {"member": "Zr"}, {"member": "Nb"}, {"member": "Mo"}, {"member": "Ru"}, {"member": "Rh"}, {"member": "Ag"}, {"member": "In"}, {"member": "Sn"}, {"member": "Sb"}, {"member": "Hf"}, {"member": "Ta"}, {"member": "W"}, {"member": "Re"}, {"member": "Ir"}, {"member": "Pt"}]}]}